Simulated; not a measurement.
{"formula": "Sr3B6O11F2", "space_group": "P2_1", "property": "point defect", "of": {"defect": "F on O's site", "site": ["O", "2a", 0.3075, 0.0237, 0.692]}, "method": {"name": "r²SCAN supercell at one k-point, searched from several starting structures in PBEsol, corrected for its size, and set against HSE06's band edges", "program": "VASP 6.6.1, with our DFT code for the band edges and the permittivity, and pydefect 0.10.1 for the correction"}, "notes": ["The remaining notes are on the crystal's structure and ground state.", "The gap in r²SCAN is typically 20 to 30% too narrow, by our tests."], "caution": "Some of these results are doubtful; see the notes after them.", "structure": {"cell": {"a": 6.386, "b": 8.251, "c": 9.391, "beta": 101.55}, "sites": [["Sr", "2a", 0.0192, 0, 0.2369], ["Sr", "2a", 0.4354, 0.6391, 0.4683], ["Sr", "2a", 0.4536, 0.1555, 0.9474], ["B", "2a", 0.0094, 0.3154, 0.4439], ["B", "2a", 0.0698, 0.6382, 0.1436], ["B", "2a", 0.1044, 0.8607, 0.9369], ["B", "2a", 0.1078, 0.0988, 0.6272], ["B", "2a", 0.27, 0.3782, 0.2101], ["B", "2a", 0.3289, 0.8543, 0.7334], ["O", "2a", 0.0135, 0.1935, 0.7277], ["O", "2a", 0.0518, 0.4772, 0.4487], ["O", "2a", 0.0779, 0.0367, 0.9571], ["O", "2a", 0.0881, 0.292, 0.1628], ["O", "2a", 0.136, 0.7843, 0.079], ["O", "2a", 0.1622, 0.2111, 0.5148], ["O", "2a", 0.1809, 0.7518, 0.6281], ["O", "2a", 0.2726, 0.5435, 0.2003], ["O", "2a", 0.2959, 0.8265, 0.8785], ["O", "2a", 0.3075, 0.0237, 0.692], ["O", "2a", 0.4518, 0.295, 0.2727], ["F", "2a", 0.3357, 0.4404, 0.9021], ["F", "2a", 0.3722, 0.9209, 0.3884]], "relaxed_in": "r²SCAN", "starting_structure": "a measured one from the Crystallography Open Database"}, "values": {"host_band_gap_eV": 7.24, "stable_charges": [1, -1], "transition_levels": [{"charges": "+1/-1", "above_valence_band_eV": 5.02, "below_conduction_band_eV": 2.22}], "formation_energy_with_fermi_level_at_valence_band_top_eV": {"+1": -2.51, "-1": 7.52}, "formation_energy_with_fermi_level_in_mid_gap_eV": 1.11, "growth_for_these_energies": {"favours_the_defect": "most", "chemical_potentials_from_elements_at_0_K_eV": {"F": -4.89, "O": -4.33}, "in_equilibrium_with": ["solid SrF₂ from the Materials Project", "solid SrB₄O₇ from the Materials Project", "solid B₆O from the Materials Project"]}, "opposite_growth": {"chemical_potentials_from_elements_at_0_K_eV": {"F": -3.44, "O": -1.1}, "in_equilibrium_with": ["O₂ gas at 1000 K and 1 bar", "solid SrB₂O₄ (structure by analogy)"], "adds_to_formation_energy_eV": 1.78}}, "ground_state": {"method": "r²SCAN", "program": "our DFT code", "energy_above_hull_meV_per_atom": 0, "magnetic_order": "none"}, "notes_on_the_results": {"notes": ["Charges from +1 to −1 were calculated, in a supercell of 88 atoms whose images lie 10.2 Å apart. There, at one mean-value k-point, away from Γ, VASP relaxed 14 defect structures with PBEsol, and then, with r²SCAN, the best at each charge that the defect held. A relaxation stops, often at its first step in the second functional, once it is predicted to gain under 4 meV more in the first or 8 meV in the second, and that gain is counted. One that runs out of steps may have up to 50 meV left. The size correction (after Kumagai and Oba) uses a static permittivity of 7.3 to 8.6 by axis. Of three sites it is on the one that is lowest at a charge of +1, by 0.40 and 0.62 eV in PBEsol. Its other charges were started only there, and on another site its levels may differ. Of the eleven sites that O has, only three were calculated.", "Aligned by the mean electrostatic potential, HSE06's valence-band top lies 0.88 eV below r²SCAN's, and its conduction-band bottom 0.27 eV above r²SCAN's, whose gap is 6.10 eV with the supercell's settings. Unless it is said below, a deep level stays put while those edges move, so its depth changes by that edge's shift.", "The level (+1/−1) takes more than one electron at once (negative U), and there the charge 0 lies 1.34 eV higher.", "At a charge of +1, it has 1 B at 1.50 Å, where O had 2 B at 1.44 Å (of which 1 B is now 2.03 Å away). At a charge of −1, it has 3 Sr at 2.39 to 2.87 Å, 2 F at 2.54 to 2.59 Å, 2 O at 2.61 to 2.75 Å and 1 B at 2.87 Å, where O had 2 B at 1.44 Å, 2 O at 2.33 to 2.42 Å and 1 Sr at 2.62 Å (of which 1 B is now 3.74 Å away), and lies 2.6 Å off the site.", "With the Fermi level at the valence-band top, the formation energy is 3.84 eV at a charge of 0. By these runs that charge is never stable.", "F₂ and O₂ are taken as no richer than at 1000 K and 1 bar, and all else is at 0 K. With the Fermi level less than 2.51 eV above the valence-band top its energy is below zero, so it would form until it had pushed the Fermi level back.", "At a charge of −1 it has moved so far that it is really an interstitial beside a vacancy. Only the nearest neighbours are listed, so longer bonds may be left out. HSE06 often makes so wide a gap too narrow, by a few tenths of an eV or, in the widest, by over 2 eV, so levels may lie further from one edge or both than is given, and one just inside the true gap may be missed. The edges' error also passes into the formation energies of charged states, and of those with a shallow or localised carrier."], "on_the_method": {"known_error": "This sort of defect wasn't checked systematically, but donors' levels deeper than 0.1 eV were 0.4 eV from measured ones on average, and anion vacancies' 0.6 eV; formation energies were 0.5 eV off for Schottky and Frenkel pairs, nearly all in halides, and a like calculation of neutral oxygen vacancies was 0.8 eV off."}}, "run_times": {"this_property": ["Our DFT code, r²SCAN single point (44 atoms, 24 k-points): 37 s on 4 vCPUs (Intel Xeon 6975P-C).", "Our DFT code, HSE06 single point (44 atoms, 12 k-points): 64 s on 16 vCPUs (AMD EPYC).", "Our DFT code, r²SCAN single point with band energies (44 atoms, 36 k-points, bands at 4 k-points): 10 s on 16 vCPUs (AMD EPYC).", "Our DFT code, r²SCAN DFPT Γ-point phonons, permittivity and Born charges with their ground state (44 atoms, 24 k-points, further k-points of its own for the field's response): 3.6 min on 16 vCPUs (AMD EPYC).", "pydefect, finite-size charge corrections, 13 runs: 2 to 3 s each on 4 vCPUs, summing to 30 s.", "Its runs, timed or not, include those on the perfect crystal, and any on an element, but not those behind its hull of competing phases."]}}